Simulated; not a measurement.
{"formula": "Y2Sc4Te9", "space_group": "P-3c1", "property": "electric field gradients and quadrupole couplings", "method": {"name": "r²SCAN+rVV10", "program": "dft", "known_error": "In our tests on 74 crystals, 83 quadrupole couplings of various elements lay typically 10% from the measured ones, and within 25% four times in five, though small ones can be far off."}, "notes": ["The gradients are for atoms at rest. Vzz is the tensor's principal value of largest size. A coupling is the size of eQVzz/h, for the isotope's tabulated quadrupole moment Q (Stone, IAEA, INDC(NDS)-0833, 2021). A site's number counts its element's sites in the structure's order.", "Spin–orbit coupling is left out, which can move the gradients at and beside Te. In our tests it moved some heavy elements' by next to nothing, and Bi's in Bi₂Se₃ by over half.", "The remaining notes are on the crystal's structure and ground state.", "Without spin–orbit coupling, a narrow gap in r²SCAN+rVV10 of a compound of Sb, Te, Hg or Tl can be too wide as well as too narrow.", "With spin–orbit coupling a gap in r²SCAN+rVV10 is usually too narrow, so it needn't be nearer the real one than the gap without."], "caution": "The crystal's structure or ground state is in some doubt; see the notes after the results.", "structure": {"cell": {"a": 7.372, "c": 20.285}, "sites": [["Y", "4c", 0, 0, 0.1568], ["Sc", "4d", "1/3", "2/3", 0.0065], ["Sc", "4d", "1/3", "2/3", 0.3267], ["Te", "6f", 0.3308, 0, 0.25], ["Te", "12g", 0.014, 0.361, 0.9178]], "relaxed_in": "r²SCAN+rVV10", "starting_structure": "a calculated one from the Alexandria database"}, "values": {"sites": {"Y": {"Vzz_1e21_V_per_m2": -0.56, "asymmetry": 0.0}, "Sc1": {"Vzz_1e21_V_per_m2": -0.54, "asymmetry": 0.0, "Vzz_axis": "along c", "isotope": "45Sc", "quadrupole_coupling_size_MHz": 2.87, "highest_NQR_line_MHz": 0.616}, "Sc2": {"Vzz_1e21_V_per_m2": -0.53, "asymmetry": 0.0, "Vzz_axis": "along c", "isotope": "45Sc", "quadrupole_coupling_size_MHz": 2.81, "highest_NQR_line_MHz": 0.602}, "Te1": {"Vzz_1e21_V_per_m2": -10.2, "asymmetry": 0.38}, "Te2": {"Vzz_1e21_V_per_m2": -9.3, "asymmetry": 0.49}}}, "ground_state": {"method": "r²SCAN+rVV10", "program": "dft", "energy_above_hull_meV_per_atom": 52, "magnetic_order": "none"}, "notes_on_the_results": {"notes": ["The remaining notes are on the crystal's structure and ground state.", "The ground state's band edges weren't searched for again with spin–orbit coupling, so its gap with that may be too wide."]}, "run_times": {"this_property": ["r²SCAN+rVV10 single point with electric field gradients (30 atoms, 50 k-points): 20 s on 16 vCPUs (AMD EPYC)."]}}